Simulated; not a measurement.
{"formula": "RbLiTeO4", "space_group": "I-4", "property": "band gap", "method": {"name": "HSE06, without phonons or spin–orbit coupling, but for the values that name the coupling", "program": "dft", "known_error": "In our tests on crystals other than halides to which it gave 4 to 6 eV, HSE06 missed 14 measured band gaps by 0.4 eV on average, nearly always too narrow, and 28 edges of absorption by as much, either way."}, "notes": ["The change that spin–orbit coupling makes to the gap is from HSE06 made self-consistent with it."], "values": {"band_gap_eV": 4.96, "gap_type": "direct", "valence_top_at": "Γ", "conduction_bottom_at": "Γ", "least_direct_gap_eV": 4.96, "band_gap_with_spin_orbit_eV": 4.95, "least_direct_gap_with_spin_orbit_eV": 4.95}, "structure": {"cell": {"a": 5.806, "c": 7.679}, "sites": [["Rb", "2a", 0, 0, 0], ["Li", "2c", 0, 0.5, 0.25], ["Te", "2b", 0, 0, 0.5], ["O", "8g", 0.1187, 0.2271, 0.3636]], "relaxed_in": "r²SCAN", "starting_structure": "a calculated one from the Alexandria database"}, "ground_state": {"method": "r²SCAN", "program": "dft", "energy_above_hull_meV_per_atom": 39, "band_gap_eV": 3.72, "band_gap_with_spin_orbit_eV": 3.72, "magnetic_order": "none"}, "run_times": {"this_property": ["HSE06 single point with band energies (7 atoms, 4×4×4 k-mesh, bands at 1 k-point): 5 s on 16 vCPUs (AMD EPYC).", "HSE06 single point (7 atoms, 3×3×3 k-mesh): 3 s on 16 vCPUs (AMD EPYC).", "HSE06+SOC single point (7 atoms, 3×3×3 k-mesh): 24 s on 16 vCPUs (Intel Xeon).", "Together these used 8.5 vCPU-minutes."]}}